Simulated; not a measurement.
{"formula": "Zn2MnSbO6", "space_group": "P1", "property": "electronic permittivity and Born charges", "method": {"name": "HSE06 perturbation theory, with the ions held, on the structure from r²SCAN+U (U = 1.7 eV on Mn), in its magnetic order", "program": "dft", "known_error": "In our tests of HSE06 on 15 magnetic insulators, beside four in which it gave no value or didn't finish, the electronic permittivity was typically 6% from the measured one, and no crystal's mean error was much over 10%, except in two compounds of Eu, whose values were 20 and 51% too high."}, "notes": ["The indices and the reflectance, at normal incidence, hold well below the gap and above the vibrations, and the polarisability is by Clausius and Mossotti's relation. A single permittivity is a mean over directions, and the single index and the reflectance follow from the mean electronic permittivity. The principal indices are listed lowest first, and the birefringence is their spread.", "Tensors have x along a and y in the plane of a and b, and a Born tensor is that of the atom at its site's listed position, with a row for each direction of the field. An element's sites are numbered in the structure's order.", "The structure's stability wasn't tested in HSE06.", "The values leave out spin–orbit coupling.", "The remaining notes are on the crystal's structure and ground state.", "In our tests on oxides, the gap in r²SCAN with a U missed measured ones by 0.5 eV on average, and was about as often too wide as too narrow.", "r²SCAN+U can choose the wrong magnetic order, or give one to a crystal that really has none."], "caution": "Some of these results are doubtful; see the notes after them.", "values": {"electronic_permittivity": 4.49, "refractive_index": 2.12, "principal_refractive_indices": [2.024, 2.154, 2.176], "birefringence": 0.152, "reflectance_below_the_gap": 0.129, "electronic_polarisability_Å3_per_formula_unit": 13.8, "electronic_permittivity_tensor": [[4.64, 0.18, -0.13], [0.18, 4.38, 0.22], [-0.13, 0.22, 4.45]], "born_charges_e": [{"site": "Zn1", "mean": 2.33, "tensor": [[2.4, 0.03, -0.07], [0.14, 2.39, -0.1], [-0.08, 0.09, 2.21]]}, {"site": "Zn2", "mean": 2.32, "tensor": [[2.34, 0.09, -0.01], [0, 2.49, 0.16], [-0.06, 0, 2.13]]}, {"site": "Mn", "mean": 3.57, "tensor": [[3.71, 0.66, -0.18], [0.02, 3.27, 0.35], [-0.31, 0.35, 3.72]]}, {"site": "Sb", "mean": 5.14, "tensor": [[5.4, -0.65, -0.05], [0.42, 4.74, 0.4], [0.25, 0.34, 5.28]]}, {"site": "O1", "mean": -2.27, "tensor": [[-2.49, 0.25, 0.65], [0.24, -2.03, -0.47], [0.63, -0.53, -2.28]]}, {"site": "O2", "mean": -2.26, "tensor": [[-2.42, -0.36, -0.67], [-0.39, -2.12, -0.59], [-0.62, -0.64, -2.26]]}, {"site": "O3", "mean": -2.29, "tensor": [[-2.32, -0.27, -0.81], [-0.34, -2.17, -0.33], [-0.99, -0.25, -2.37]]}, {"site": "O4", "mean": -2.25, "tensor": [[-2.57, 0.32, 0.96], [0.2, -1.99, -0.15], [1.02, -0.09, -2.2]]}, {"site": "O5", "mean": -2.14, "tensor": [[-2.03, -0.02, 0.31], [-0.08, -2.34, 0.32], [0.4, 0.39, -2.06]]}, {"site": "O6", "mean": -2.16, "tensor": [[-2.04, -0.06, -0.14], [-0.22, -2.25, 0.4], [-0.24, 0.33, -2.18]]}]}, "structure": {"cell": {"a": 5.074, "b": 5.203, "c": 5.343, "alpha": 63.14, "beta": 89.91, "gamma": 62.11}, "sites": [["Zn", "1a", 0, 0, 0], ["Zn", "1a", 0.4829, 0.0186, 0.4925], ["Mn", "1a", 0.267, 0.4602, 0.8409], ["Sb", "1a", 0.7694, 0.4551, 0.3479], ["O", "1a", 0.046, 0.2935, 0.1195], ["O", "1a", 0.1568, 0.2933, 0.6281], ["O", "1a", 0.3894, 0.5625, 0.1153], ["O", "1a", 0.5261, 0.5789, 0.6158], ["O", "1a", 0.6765, 0.9191, 0.1515], ["O", "1a", 0.8644, 0.9902, 0.6202]], "relaxed_in": "r²SCAN+U (U = 1.7 eV on Mn)", "starting_structure": "a calculated one from the Alexandria database"}, "ground_state": {"method": "r²SCAN+U", "program": "dft", "energy_above_hull_meV_per_atom": 41, "magnetic_order": "antiferromagnetic"}, "notes_on_the_results": {"notes": ["Those differ slightly, which adds to the error of any difference between the runs, and can by itself fail a check.", "The field's k-mesh was a little too coarse. So HSE06's response is corrected by half of the change that PBEsol+U shows from that mesh to a converged one, since HSE06's electronic permittivity changed by about that share in our tests. Uncorrected, the mean electronic permittivity is 4.44."]}, "run_times": {"this_property": ["HSE06 single point (20 atoms, 24 k-points, spin-polarised): 4.6 min on 16 vCPUs (Intel Xeon).", "HSE06 DFPT permittivity and Born charges with their ground state (20 atoms, 24 k-points, spin-polarised): 17 min on 32 vCPUs (Intel Xeon).", "PBEsol+U single point, 4 runs (20 atoms, spin-polarised): from 7 s (24 k-points, light settings) to 23 s (48 k-points) on 4 vCPUs, summing to 65 s.", "PBEsol+U single point (20 atoms, 192 k-points, spin-polarised): 28 s on 16 vCPUs (Intel Xeon).", "PBEsol+U search for the lowest filling of the orbitals, 2 runs (20 atoms, 12 k-points, spin-polarised, light settings): 4 to 8 s each on 4 vCPUs (AMD EPYC).", "PBEsol+U single point with band energies, 3 runs (20 atoms, 192 k-points, spin-polarised): from 38 s (bands at 47 k-points) to 60 s (bands at 153 k-points) on 16 vCPUs (Intel Xeon), summing to 2.4 min.", "PBEsol+U DFPT permittivity and Born charges with their ground state (20 atoms, 24 k-points, spin-polarised): 72 s on 16 vCPUs (AMD EPYC).", "PBEsol+U DFPT permittivity and Born charges with their ground state (20 atoms, 108 k-points, further k-points of its own for the field's response, spin-polarised): 1.9 min on 16 vCPUs (Intel Xeon).", "Together these used 12 vCPU-hours."]}}